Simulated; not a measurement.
{"formula": "Hf6Co2Pt", "space_group": "Immm", "property": "relaxed structure and formation energy", "method": {"name": "r²SCAN", "program": "our DFT code", "known_error": "On alloys and other crystals with few anions or none in our tests, it missed measured formation enthalpies by 0.05 eV per atom and volumes by 1.5% on average. Its competing phases and elements may have used any of our builds. Put on one zero, their energies agreed within 0.13 meV per atom in nine of ten, but about one magnetic run in fifty ended in another state."}, "notes": ["A learned potential took the relaxation's first steps, and DFT finished it. No distortion of lower symmetry was looked for, except any that an order of spins or orbitals brings, so the crystal may be unstable against one.", "The values with spin–orbit coupling rest on a further run, with no atom moved. All the others leave it out. In our tests on six compounds, our DFT code and VASP differed by 0.01 eV per atom on average in the coupling's effect on the formation energy.", "The hull is built from a list of measured and predicted phases of these elements, in the same method. Most of those were relaxed by a learned potential and then loosely by DFT, which in a few left the potential's cell as it was.", "In our tests the cohesive energies of 22 transition metals missed by 0.4 eV per atom on average, and a compound carries its elements' errors in proportion.", "The states at the Fermi level are averaged over about 0.1 eV.", "A label such as Hf1 counts that element's sites, in the structure's order.", "The formation energy is relative to hcp Hf, ferromagnetic fcc Co (lower in r²SCAN than its usual form) and fcc Pt.", "Our list of phases has no other structure of this formula, so none was compared.", "r²SCAN puts the magnetic metals Cr, Fe and Co too low in energy beside many of their compounds, so one that has been made can seem unstable, most of all where that element is among its competing phases. In our tests, the formation energies of CoSb, Co₂P, Zr₂Co, HfCo₂, FeGe, FeSi and Cr₃Si lay about 0.1 to 0.2 eV per atom above measured ones, but those of Pt's alloys with Cr or Fe (CrPt₃, FePt, FePt₃ and Fe₃Pt) lay about as far below."], "structure": {"cell": {"a": 8.318, "b": 8.468, "c": 9.501}, "sites": [["Hf", "8l", 0, 0.3031, 0.2318], ["Hf", "8m", 0.1942, 0, 0.1681], ["Hf", "8n", 0.3017, 0.3129, 0], ["Co", "4g", 0, 0.1597, 0], ["Co", "4i", 0, 0, 0.3678], ["Pt", "2b", 0, 0.5, 0.5], ["Pt", "2d", 0.5, 0, 0.5]], "relaxed_in": "r²SCAN", "before_relaxation": {"source": "a calculated one from the Alexandria database", "space_group": "Immm", "cell": {"a": 8.333, "b": 8.499, "c": 9.54}, "sites": [["Hf", "8l", 0, 0.3039, 0.2336], ["Hf", "8m", 0.1951, 0, 0.1685], ["Hf", "8n", 0.3003, 0.3124, 0], ["Co", "4g", 0, 0.1587, 0], ["Co", "4i", 0, 0, 0.3686], ["Pt", "2b", 0, 0.5, 0.5], ["Pt", "2d", 0.5, 0, 0.5]]}}, "values": {"formation_energy_eV_per_atom": -0.41, "energy_above_hull_meV_per_atom": 55, "cohesive_energy_eV_per_atom": 6.33, "band_gap_eV": 0.0, "states_at_fermi_level_per_eV_per_atom": 0.63, "unenhanced_sommerfeld_coefficient_mJ_per_K2_per_mol_of_atoms": 1.49, "density_g_per_cm3": 13.74, "volume_Å3_per_atom": 18.59, "magnetic_order": "none", "formation_energy_with_spin_orbit_eV_per_atom": -0.42, "band_gap_with_spin_orbit_eV": 0.0, "states_at_fermi_level_with_spin_orbit_per_eV_per_atom": 0.61, "dimensions_of_bonding": 3, "is_polar": false, "nearest_neighbours_Å": {"Hf–Co": 2.49, "Hf–Pt": 2.76}, "neighbours": {"Hf1": "2 Co at 2.51 and 2.87 Å, 2 Pt at 2.76 and 3.05 Å and 9 Hf at 3.09 to 3.34 Å", "Hf2": "3 Co (1 at 2.49 and 2 at 2.64 Å), 1 Pt at 3.00 Å and 10 Hf at 3.09 to 3.53 Å", "Hf3": "3 Co (2 at 2.61 and 1 at 2.82 Å), 2 Pt at 2.97 and 3.12 Å and 10 Hf at 3.17 to 3.53 Å", "Co1": "8 Hf (2 at 2.51, 4 at 2.64 and 2 at 2.82 Å), 1 Co at 2.71 Å and 1 Pt at 2.88 Å", "Co2": "8 Hf (2 at 2.49, 4 at 2.61 and 2 at 2.87 Å) and 1 Co at 2.51 Å", "Pt1": "12 Hf (4 at 3.00, 4 at 3.05 and 4 at 3.12 Å) [icosahedron]", "Pt2": "8 Hf (4 at 2.76 and 4 at 2.97 Å) and 2 Co at 2.88 Å"}, "lowest_mixture_of_other_formulas": [{"formula": "HfCo", "space_group": "Pm-3m", "share_of_atoms": 0.444, "formation_energy_eV_per_atom": -0.412, "structure_is_from": "the Materials Project"}, {"formula": "Hf2Pt", "space_group": "Fd-3m", "share_of_atoms": 0.333, "formation_energy_eV_per_atom": -0.846, "structure_is_by_analogy": true}, {"formula": "Hf", "share_of_atoms": 0.222}], "energy_above_that_mixture_meV_per_atom": 55}, "notes_on_the_results": {"notes": ["No lower state came from starting with parallel or opposed spins."]}, "run_times": {"relaxation_and_ground_state": ["The learned potential PET-OMat, first guess at the structure, which DFT may not use (18 atoms): 12 s on 4 vCPUs (Intel Xeon).", "Our DFT code, r²SCAN single point, 3 runs (18 atoms): from 24 s (5×5×5 k-mesh, light settings) to 44 s (3×3×3 k-mesh, spin-polarised) on 4 vCPUs (AMD EPYC), summing to 97 s.", "Our DFT code, r²SCAN single point, 8 runs: from 13 s (18 atoms, 5×5×5 k-mesh, spin-polarised, light settings) to 2.1 min (36 atoms, 64 k-points, spin-polarised, light settings) on 16 vCPUs, summing to 5.5 min.", "Our DFT code, r²SCAN relaxation (18 atoms, 5×5×5 k-mesh, 6 steps): 14 s on 16 vCPUs (AMD EPYC).", "Our DFT code, r²SCAN single point with band energies (18 atoms, 5×5×5 k-mesh, bands at 153 k-points): 69 s on 16 vCPUs (Intel Xeon).", "Our DFT code, r²SCAN single point with density of states (18 atoms, 4×4×4 k-mesh, 8×8×8 k-mesh for the density of states): 11 s on 16 vCPUs (AMD EPYC).", "Our DFT code, r²SCAN+SOC single point with density of states (18 atoms, 4×4×4 k-mesh, 8×8×8 k-mesh for the density of states): 77 s on 16 vCPUs (AMD EPYC).", "Together these used 2.4 vCPU-hours."]}}